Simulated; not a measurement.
{"formula": "MgPd5P", "space_group": "P4/mmm", "property": "dilute substitutional solute", "of": {"solute": "S"}, "method": {"name": "r²SCAN supercell, relaxed in a fixed cell and corrected for its strain", "program": "dft", "known_error": "In pure non-magnetic metals, plain r²SCAN missed 22 measured heats of solution by 0.13 eV on average and up to 0.5, 32 changes of volume by 0.6 Å³ and up to 3.8, with transition metals' the worst, and 18 bindings with a vacancy by 0.07 eV and up to 0.2, and all three heats at saturation were 0.3 to 0.7 eV too high; no compound was checked."}, "notes": ["One atom of S took the place of one of P or Pd or Mg in a supercell of 56 atoms that repeats every 10.4 Å, and the atoms were relaxed in the fixed cell. Each of four unlike sites was calculated.", "An element's sites are numbered in the order in which the structure lists them."], "caution": "Some of these results are doubtful; see the notes after them.", "values": {"replaces": "P", "heat_of_solution_from_its_element_eV": -1.26, "chemical_potential_of_the_replaced_atom_for_that_heat_from_its_element_eV": -2.25, "heat_of_solution_at_saturation_eV": 0.2, "change_of_volume_Å3_per_solute_atom": 1.0}, "structure": {"cell": {"a": 3.907, "c": 6.91}, "sites": [["Mg", "1a", 0, 0, 0], ["Pd", "1c", 0.5, 0.5, 0], ["Pd", "4i", 0, 0.5, 0.2962], ["P", "1d", 0.5, 0.5, 0.5]], "relaxed_in": "r²SCAN", "starting_structure": "a calculated one from the Materials Project"}, "ground_state": {"method": "r²SCAN", "program": "dft", "energy_above_hull_meV_per_atom": 0, "magnetic_order": "none"}, "notes_on_the_results": {"notes": ["Its heat of solution on P is −1.26 eV, counted from orthorhombic S₈ (space group Fddd), so dissolving it gives off heat. That is for the growth of the host that favours the solute most, with a chemical potential, counted from the element at 0 K, of −2.25 eV for P, in equilibrium with solid MgPd₅ from Alexandria. The heat would be 0.10 eV on Pd1, 0.13 eV on Mg and 0.21 eV on Pd2, in the growth that favours each. So those differences needn't be site preferences. The S prefers the site of P to that of Mg by 1.66 eV where the host is grown poorest in P, the site of Pd1 to that of P by 0.07 eV where it is poorest in Pd, and the site of P to that of Mg by 0.90 eV where it is poorest in Mg. At saturation the heat on P is 0.20 eV, with chemical potentials, counted from the elements at 0 K, of −1.40 eV for S and −2.19 eV for P, in equilibrium with solid MgS from the Materials Project, solid Pd₆P from the Materials Project and solid MgPd₇ (structure by analogy). That heat depends on how stable solid MgPd₇ really is, for which only a predicted structure was used. The higher the heat at saturation, the less dissolves.", "With the S on P, relaxing moves the nearest atoms: 8 Pd by 0.03 Å outwards. The S stays on the site, and as nearest neighbours has 8 Pd at 2.44 Å. By the cell's stress and the host's bulk modulus, each atom of S would swell the crystal by 1.0 Å³, or 7% of a mean atom's volume. This state has no moments, and no run started with one on the solute.", "On Pd1 the S would change the volume by +2.0 Å³, and has 4 Mg at 2.81 Å and 8 Pd at 2.84 Å. On Mg it would change the volume by +2.6 Å³, ends 0.69 Å off the site, and has 4 Pd at 2.35 to 2.38 Å. On Pd2 it would change the volume by +3.7 Å³, ends 0.58 Å off the site, and has 6 Pd at 2.36 to 2.74 Å and 2 Mg at 2.64 Å.", "No site between the atoms was calculated. Each cell was relaxed again after the S had been pushed 0.3 Å off its place, so that no symmetry could hold it. That lowered the cell's energy by 0.27 eV for the lone S on Mg, and the results above are for that form. A lower form may still have been missed. Zero-point motion and the entropy of vibrations are left out."]}, "run_times": {"this_property": ["Choice of a supercell: 2 s on 16 vCPUs (AMD EPYC).", "r²SCAN single point, 3 runs (7 atoms, 1,536 k-points): 18 to 22 s each on 4 vCPUs (AMD EPYC), summing to 58 s.", "r²SCAN single point, 10 runs (56 atoms): from 16 s (16 k-points, spin-polarised) to 5.4 min (192 k-points) on 16 vCPUs, summing to 15 min.", "r²SCAN relaxation in a fixed cell, 13 runs (56 atoms, 16 k-points): from 17 s to 1.9 min (both of those: 5 steps) on 16 vCPUs, summing to 8.7 min.", "Together these used 6.3 vCPU-hours.", "Its runs, timed or not, include those on the perfect crystal, but not any shared ones behind its elements' energies and its competing phases."]}}